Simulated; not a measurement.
{"formula": "C10H13AgO2S2", "space_group": "P-1", "property": "orbital make-up of the electronic states", "method": {"name": "r²SCAN+rVV10, with Löwdin's projections of the states", "program": "our DFT code", "known_error": "In our tests on 61 crystals, our DFT code and VASP agreed within 0.05 eV on a centre and 1 point on a share nine times in ten, but another choice of orbitals often changes a share by 10 to 60% of itself, and typically moves a centre by 0.1 eV, or by 0.3 for an early metal's d and 0.7 for a metal's p."}, "notes": ["Our DFT code projects the states on free atoms' orbitals, made orthogonal by Löwdin's method, and our own script averages over energy, so counts and shares are approximate.", "A shell's centre is the mean energy of the middle 80% of its filled states, over all its element's atoms, and its marks are the means around their 10% and 90% points. Its count includes its share of the bonds, so a formally empty shell has one too.", "Energies are from the valence-band top, and states are counted down to −12 eV. A shell may have gaps between its marks, so its centre is a mean and needn't be a level. Weight in a distant band can pull a mark far out, and the centre too.", "The shares of the highest filled and the lowest empty state are means over any states that are degenerate with them. Those within 0.3 eV can differ, since a flatter band nearby can outweigh that state.", "The rest of the states lies in shells that aren't named, such as most elements' outer s, or in no orbital, as between the atoms. Most metals' empty p shells aren't projected on, so their neighbours' counts and shares take in part of that weight.", "The remaining notes are on the crystal's structure and ground state.", "r²SCAN+rVV10 puts Cu's and Ag's filled d levels too high, so such a compound's gap is typically 0.6 to 1.1 eV too narrow, and can close."], "caution": "Some of these results are doubtful; see the notes after them.", "values": {"filled_shells": {"Ag 4d": {"electrons_per_atom": 9.9, "centre_eV": -2.5, "lower_mark_eV": -3.9, "upper_mark_eV": -0.8}, "H 1s": {"electrons_per_atom": 0.7, "centre_eV": -6.24, "lower_mark_eV": -10.2, "upper_mark_eV": -3.6}, "C 2p": {"electrons_per_atom": 2.9, "centre_eV": -5.58, "lower_mark_eV": -9.6, "upper_mark_eV": -2.1}, "O 2p": {"electrons_per_atom": 4.7, "centre_eV": -3.73, "lower_mark_eV": -7.4, "upper_mark_eV": -1.0}, "S 3p": {"electrons_per_atom": 3.9, "centre_eV": -3.53, "lower_mark_eV": -6.9, "upper_mark_eV": -0.6}}, "shares_within_0.3_eV_of_the_valence_band_top_percent": {"S 3p": 49, "Ag 4d": 36, "O 2p": 7, "H 1s": 3, "C 2p": 2, "the rest": 4}, "shares_within_0.3_eV_of_the_conduction_band_bottom_percent": {"C 2p": 78, "O 2p": 13, "H 1s": 1, "S 3p": 1, "the rest": 7}, "shares_of_the_highest_filled_state_percent": {"S 3p": 52, "Ag 4d": 35, "O 2p": 6, "H 1s": 3, "C 2p": 1, "the rest": 3}, "shares_of_the_lowest_empty_state_percent": {"C 2p": 76, "O 2p": 12, "S 3p": 2, "H 1s": 2, "the rest": 9}}, "structure": {"cell": {"a": 6.802, "b": 7.504, "c": 12.241, "alpha": 77.03, "beta": 86.63, "gamma": 74.23}, "sites": [["Ag", "2i", 0.085, 0.1521, 0.4577], ["H", "2i", 0.0948, 0.2737, 1.0113], ["H", "2i", 0.1577, 0.2046, 0.8211], ["H", "2i", 0.1513, 0.3852, 0.1768], ["H", "2i", 0.1909, 0.3939, 0.6376], ["H", "2i", 0.2418, 0.7169, 0.8988], ["H", "2i", 0.3031, 0.5149, 0.5191], ["H", "2i", 0.338, 0.1622, 0.2133], ["H", "2i", 0.4091, 0.9262, 0.6281], ["H", "2i", 0.4135, 0.3788, 0.1584], ["H", "2i", 0.451, 0.8454, 0.1894], ["H", "2i", 0.4333, 0.8075, 0.5146], ["H", "2i", 0.4559, 0.3821, 0.6401], ["H", "2i", 0.5162, 0.7781, -0.0009], ["C", "2i", 0.0257, 0.751, 0.0327], ["C", "2i", 0.0102, 0.2104, 0.861], ["C", "2i", 0.1055, 0.8639, 0.3113], ["C", "2i", 0.1431, 0.8235, 0.196], ["C", "2i", 0.2151, 0.746, 0.9821], ["C", "2i", 0.3056, 0.4718, 0.6104], ["C", "2i", 0.3046, 0.3139, 0.2099], ["C", "2i", 0.3326, 0.8191, 0.1446], ["C", "2i", 0.3686, 0.7804, 0.0383], ["C", "2i", 0.4401, 0.7884, 0.6056], ["O", "2i", 0.0665, 0.1432, 0.6448], ["O", "2i", 0.2448, 0.9038, 0.3567], ["S", "2i", 0.2391, 0.6816, 0.6678], ["S", "2i", 0.3062, 0.3529, 0.3496]], "relaxed_in": "r²SCAN+rVV10", "starting_structure": "a measured one from the Crystallography Open Database"}, "ground_state": {"method": "r²SCAN+rVV10", "program": "our DFT code", "energy_above_hull_meV_per_atom": 154, "magnetic_order": "none"}, "notes_on_the_results": {"notes": ["What a shell has below the lowest energy that is counted, as in the 2s bands of N, O and F, is left out, so its count can be short. That limit may run through a band here, so the marks and centres of H 1s may depend on it."]}, "run_times": {"this_property": ["Our DFT code, r²SCAN+rVV10 single point with density of states (56 atoms, 48 k-points, 360-point k-mesh for the density of states): 2.2 min on 16 vCPUs (AMD EPYC)."]}}